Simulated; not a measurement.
{"formula": "Y2Si2O7", "space_group": "P2_1/m", "property": "band gap under pressure", "method": {"name": "r²SCAN, from cells of slightly less and more volume with the shape and atoms relaxed, at 0 K", "program": "dft", "known_error": "In our tests of r²SCAN on nine mostly stiff crystals without moments, the gap's dE/d ln V was on average 1.0 eV from the measured one and its dE/dP 7 meV per GPa, though a soft crystal's error per GPa can be many times that."}, "notes": ["The remaining notes are on the crystal's structure and ground state.", "The gap in r²SCAN is typically 20 to 30% too narrow, by our tests."], "caution": "The crystal's structure or ground state is in some doubt; see the notes after the results.", "structure": {"cell": {"a": 5.061, "b": 8.052, "c": 7.369, "beta": 106.94}, "sites": [["Y", "2a", 0, 0, 0], ["Y", "2d", 0.5, 0, 0.5], ["Si", "2e", 0.0246, 0.25, 0.6057], ["Si", "2e", 0.6011, 0.25, 0.1829], ["O", "2e", 0.3154, 0.25, 0.5568], ["O", "2e", 0.758, 0.25, 0.414], ["O", "2e", 0.819, 0.25, 0.0611], ["O", "4f", 0.0361, 0.58, 0.2982], ["O", "4f", 0.4223, 0.0822, 0.1703]], "relaxed_in": "r²SCAN", "starting_structure": "a calculated one from the Materials Project"}, "values": {"gap_slope_with_pressure_meV_per_GPa": 23.0, "gap_slope_with_log_volume_eV": -2.89, "least_direct_gap_slope_with_log_volume_eV": -2.89, "hydrostatic_bulk_modulus_GPa": 126}, "measured": ["Measured on Y2Si2O7 (γ, P21/c): bulk modulus 112 GPa (ceramic)."], "ground_state": {"method": "r²SCAN", "program": "dft", "energy_above_hull_meV_per_atom": 33, "band_gap_eV": 5.27, "magnetic_order": "none"}, "notes_on_the_results": {"notes": ["With 2% less and more volume (steps of 0.02 in ln V), and the shape and atoms relaxed, the pressure changes by +2.62 and −2.41 GPa, which is a bulk modulus of 126 GPa. Each 1% of volume changes a by 0.35%, b by 0.32% and c by 0.35%, and the angles too.", "The r²SCAN gap changes by +54 meV when squeezed and by −61 meV when stretched, so dE/d ln V is −2.89 eV and dE/dP is 23.0 meV per GPa.", "The gap stays direct, so the least direct gap has nearly the same slope.", "The remaining notes are on the crystal's structure and ground state.", "The crystal lies 33 meV per atom above another structure of this formula, a measured one (COD 2013549) in space group C2/m."]}, "run_times": {"this_property": ["r²SCAN relaxation in a fixed cell, 7 runs (22 atoms, 144 k-points): from 13 s (2 steps) to 23 s (5 steps) on 16 vCPUs (AMD EPYC), summing to 2.1 min.", "r²SCAN single point with band energies, 3 runs (22 atoms, bands at 58 k-points): from 7 s (36 k-points) to 9 s (45 k-points) on 16 vCPUs (AMD EPYC), summing to 24 s.", "Together these used 40 vCPU-minutes."]}}